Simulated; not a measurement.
{"formula": "CaLa2Sn5", "space_group": "Cmcm", "property": "electric field gradients and quadrupole couplings", "method": {"name": "r²SCAN", "program": "dft", "known_error": "In our tests on 74 crystals, 83 quadrupole couplings of various elements lay typically 10% from the measured ones, and within 25% four times in five, though small ones can be far off."}, "notes": ["The gradients are for atoms at rest. Vzz is the tensor's principal value of largest size. A coupling is the size of eQVzz/h, for the isotope's tabulated quadrupole moment Q (Stone, IAEA, INDC(NDS)-0833, 2021). A site's number counts its element's sites in the structure's order.", "Spin–orbit coupling is left out, which can move the gradients at and beside Sn. In our tests it moved some heavy elements' by next to nothing, and Bi's in Bi₂Se₃ by over half."], "caution": "Some of these results are doubtful; see the notes after them.", "values": {"sites": {"Ca": {"Vzz_1e21_V_per_m2": 0.87, "asymmetry": 0.95, "isotope": "43Ca", "quadrupole_coupling_size_MHz": 0.863, "highest_NQR_line_MHz": 0.167}, "La": {"Vzz_1e21_V_per_m2": 2.13, "asymmetry": 0.55, "Vzz_axis": "towards a neighbouring Sn", "isotope": "139La", "quadrupole_coupling_size_MHz": 10.6, "highest_NQR_line_MHz": 2.2}, "Sn1": {"Vzz_1e21_V_per_m2": -14.5, "asymmetry": 0.8}, "Sn2": {"Vzz_1e21_V_per_m2": 13.2, "asymmetry": 0.43}, "Sn3": {"Vzz_1e21_V_per_m2": -8.48, "asymmetry": 0.99}}}, "structure": {"cell": {"a": 10.365, "b": 8.498, "c": 10.437}, "sites": [["Ca", "4c", 0, 0.1348, 0.25], ["La", "8e", 0.2962, 0, 0], ["Sn", "4c", 0, 0.5283, 0.25], ["Sn", "8f", 0, 0.1852, 0.5453], ["Sn", "8g", 0.2071, 0.7836, 0.25]], "relaxed_in": "r²SCAN", "starting_structure": "a guess, made by putting other elements into another crystal's structure, and relaxing or resizing it with learned potentials"}, "ground_state": {"method": "r²SCAN", "program": "dft", "energy_above_hull_meV_per_atom": 5, "magnetic_order": "none"}, "notes_on_the_results": {"notes": ["At Ca, Sn1, Sn2 and Sn3, a coarser mesh of k-points may change the gradient by up to a quarter, or by 0.04 × 10²¹ V/m² where it is small.", "Where the asymmetry is near 1, Vzz's sign and axis say little."]}, "run_times": {"this_property": ["r²SCAN single point with electric field gradients, 2 runs (16 atoms): 18 s (192 k-points) and 25 s (384 k-points) on 16 vCPUs (AMD EPYC)."]}}